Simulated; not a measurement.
{"formula": "MnTi3S8", "space_group": "R-3m", "property": "Bader charges", "method": {"name": "r²SCAN+rVV10, with Bader's analysis of the density", "program": "our DFT code", "known_error": "In our tests on over 100 crystals, our DFT code's and VASP's mean charges of an element differed by 0.01 e in the median, and by about 0.3 e at most, in perchlorates, where our DFT code's match a calculation with all the electrons."}, "notes": ["Sites are numbered by element in the order of the structure's list, and are given only where an element's atoms differ by 0.05 e or more.", "A Bader charge is not an oxidation state: in a salt it's usually smaller, and in an alloy it also counts how the atoms share the space.", "Our own script averages the atoms' charges, and gives any maximum of the density on a bond between two like atoms of a non-metal or metalloid to those atoms.", "Electrons between the atoms, as in an electride, count as an atom's unless the density has a maximum there.", "The remaining notes are on the crystal's structure and ground state.", "r²SCAN+rVV10 can give a metal moments that are too large, or that the real one lacks, and can choose the wrong order."], "caution": "The crystal's structure or ground state is in some doubt; see the notes after the results.", "structure": {"cell": {"a": 6.766, "c": 17.744}, "sites": [["Mn", "3a", 0, 0, 0], ["Ti", "9e", 0.5, 0, 0], ["S", "6c", 0, 0, 0.2539], ["S", "18h", 0.1624, 0.8376, 0.0785]], "relaxed_in": "r²SCAN+rVV10", "starting_structure": "a calculated one from the Alexandria database"}, "values": {"mean_charges_e": {"Mn": 1.33, "Ti": 1.86, "S": -0.86}, "charges_of_unlike_sites_e": {"S1": -0.92, "S2": -0.84}, "mean_basin_volumes_Å3": {"Mn": 9.0, "Ti": 8.6, "S": 25.0}}, "ground_state": {"method": "r²SCAN+rVV10", "program": "our DFT code", "energy_above_hull_meV_per_atom": 29, "magnetic_order": "antiferromagnetic"}, "notes_on_the_results": {"notes": ["The remaining notes are on the crystal's structure and ground state.", "The crystal's relaxation began in space group C2/m with 12 atoms in the primitive cell, and ended within 0.03 Å of the higher symmetry of space group R-3m.", "A non-collinear magnetic order, of which none was calculated, is likely to be lower.", "The ground state's bands, in r²SCAN+rVV10, touch or overlap only slightly, and that functional can close a real gap."]}, "run_times": {"this_property": ["Our DFT code, r²SCAN+rVV10 single point with Bader charges (24 atoms, 192 k-points, spin-polarised): 77 s on 16 vCPUs (AMD EPYC)."]}}